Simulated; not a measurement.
{"formula": "FeAsP", "space_group": "P2_1/c", "property": "band gap under pressure", "method": {"name": "r²SCAN, from cells of slightly less and more volume with the shape and atoms relaxed, at 0 K", "program": "dft", "known_error": "In our tests of r²SCAN on nine mostly stiff crystals without moments, the gap's dE/d ln V was on average 1.0 eV from the measured one and its dE/dP 7 meV per GPa, though a soft crystal's error per GPa can be many times that."}, "notes": ["The remaining notes are on the crystal's structure and ground state.", "r²SCAN puts the magnetic metals Cr, Fe and Co too low in energy beside many of their compounds, so one that has been made can seem unstable, most of all where that element is among its competing phases."], "caution": "Some of these results are doubtful; see the notes after them.", "structure": {"cell": {"a": 5.595, "b": 5.799, "c": 5.807, "beta": 118.77}, "sites": [["Fe", "4e", 0.2399, 0.0064, 0.4917], ["As", "4e", 0.3353, 0.6311, 0.6659], ["P", "4e", 0.1592, 0.1372, 0.8147]], "relaxed_in": "r²SCAN", "starting_structure": "a calculated one from the Alexandria database"}, "values": {"gap_slope_with_pressure_meV_per_GPa": 2.8, "gap_slope_with_log_volume_eV": -0.47, "least_direct_gap_slope_with_log_volume_eV": -1.43, "hydrostatic_bulk_modulus_GPa": 165}, "ground_state": {"method": "r²SCAN", "program": "dft", "energy_above_hull_meV_per_atom": 33, "band_gap_eV": 0.57, "magnetic_order": "none"}, "notes_on_the_results": {"notes": ["With 2% less and more volume (steps of 0.02 in ln V), and the shape and atoms relaxed, the pressure changes by +3.45 and −3.15 GPa, which is a bulk modulus of 165 GPa. Each 1% of volume changes a by 0.45%, b by 0.32% and c by 0.28%, and the angles too.", "The r²SCAN gap changes by +9 meV when squeezed and by −10 meV when stretched, so dE/d ln V is −0.47 eV and dE/dP is 2.8 meV per GPa.", "The least direct gap changes by +29 meV when squeezed and by −28 meV when stretched, so its dE/d ln V is −1.43 eV and its dE/dP is 8.7 meV per GPa.", "A slope of under 1 eV in the volume is within the method's error, so even its sign is unsure.", "The remaining notes are on the crystal's structure and ground state.", "At its size, the gap in r²SCAN is typically 20 to 40% too narrow, by our tests, and can be under half the real one."]}, "run_times": {"this_property": ["r²SCAN relaxation in a fixed cell, 7 runs (12 atoms, 240 k-points): from 10 s (2 steps) to 34 s (4 steps) on 16 vCPUs (AMD EPYC), summing to 2.2 min.", "r²SCAN single point with band energies, 3 runs (12 atoms): from 8 s (144 k-points, bands at 74 k-points) to 10 s (128 k-points, bands at 99 k-points) on 16 vCPUs (AMD EPYC), summing to 27 s.", "Together these used 42 vCPU-minutes."]}}